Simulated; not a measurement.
{"material": "TiN on CdS(000-1)", "family": "semiconductors under one contact", "design": {"semiconductor": "CdS", "face": "(000-1)", "contact": "TiN"}, "name": "TiN on CdS(000-1)", "semiconductor": "CdS", "semiconductor_face": "(000-1)", "contact": "TiN", "contact_structure": "rock salt", "contact_space_group": "Fm-3m", "spin": "none, so any magnetic order is left out", "terminating_element": null, "segregated_element": null, "method": "Periodic cells of alternating semiconductor and contact, each with two interfaces and its own orientation of the contact, which takes the strain. The learned potential PET-MAD chose each cell's endings and arrangement. Our DFT code then relaxed all but the semiconductor's middle in r²SCAN (PAW, 480 eV). A barrier joins r²SCAN's Fermi level to the bulk's HSE06 band edges through the electrostatic potential in that middle, with spin–orbit coupling in the valence edge. It is the named face's, and the interface energy is the mean of that face's and the opposite one's. The interface energy is against the bulk semiconductor and the strained contact, whose strain energy is the learned potential's, at the chemical potentials given, which are in the middle of any range that is left free, and against the pure element for any added atoms. That with no reservoir has each cell at the potentials that favour it least, of those that the two crystals allow. A relaxation has settled once its forces are under 0.12 eV/Å and the next step promises under 0.03 eV, or once they are under 0.35 eV/Å and two steps have gained under 0.03 eV.", "check_against_measurements": {"summary": "The calculated electron barriers were compared with 84 published values, for cleanly laid metals and a few silicides on 16 semiconductors, and their difference between two semiconductors under one contact was 0.42 eV off (root mean square), or 0.38 eV without two partly finished cases. Diamond, SiC, GaN and ZnO were then set aside, as their barriers had been 0.6 to 1.2 eV off in separate checks of changing the contact, and on the other eleven it was 0.30 eV off, against 0.58 eV for predicting none, with barriers that were 0.16 eV too low on average, and nearly 0.4 eV on ZnS, ZnTe and CdTe. The difference between two contacts on one III–V crystal was worse than predicting none, and so was that between two nitrides or other such compounds on Si or Ge. On Ge, counting a later comparison, six of the seven contacts that were calculated under 0.35 eV measure 0.49 to 0.60. The ordered alloys, InAs, GaSb, AlSb, AlP, BP, BAs, BeTe, CdSe, the polar faces of CdS, compound contacts on any of these but Si and Ge, hole barriers, interface energies and the effect of changing the face are unchecked.", "properties": {"electron barrier": {"bar": "missed, with an error in a change of 0.42 eV, against a bar of 0.40 and 1.50 for predicting no change, once two partly finished cases are counted", "least_change_taken_as_resolved": "0.45 eV"}}, "failed": {"a barrier's change between two contacts on one III–V crystal": "an error in a change of 0.22 eV, against a bar of 0.40 and 0.17 for predicting no change", "a barrier's change between two nitrides or other such compounds on Si or Ge": "an error in a change of 0.36 eV, against a bar of 0.40 and 0.26 for predicting no change"}}, "notes": ["on this polar face the barrier is rough, as the potential's slope in the semiconductor's middle is followed in a straight line to the face", "every interface is clean and at 0 K; the search lets the outer 3 to 4 Å of each crystal mix, which for a reactive metal can take up most or all of the contact, as that may be only 11 Å thick", "the search is short and can miss the lowest arrangement, and the barriers have no image lowering or band bending", "the k-mesh is shifted to leave out the zone's centre, so states at a band's very edge aren't sampled; a negative barrier means that the Fermi level lies in the band, and its size is rough", "VASP supplied the band edges' small steps from the k-mesh to the true extrema, and the spin–orbit shift", "the search could add or remove outer atoms, so the element that meets the contact needn't be the one that usually ends this face"], "caution": "Some of these results are doubtful; see the notes after them.", "electron_barrier_eV": 0.28, "hole_barrier_eV": 1.89, "hse06_band_gap_eV": 2.16, "interface_energy_J_per_m2": 0.79, "interface_energy_with_no_reservoir_J_per_m2": 2.68, "values_are": "means over the cells", "cells_without_a_result": 0, "barrier_standard_error_eV": 0.08, "barrier_standard_error_is": "from the 0.14 eV by which such a contact's cells usually scatter", "chemical_potentials_against_the_elements_eV": {"Cd": -0.81, "S": -0.81, "Ti": -1.95, "N": -1.95}, "cells": [{"contact_face": "(111)", "contact_strains_percent": [2.3, 2.3], "area_angstrom2": 105.4, "formula": "Cd48N65S57Ti78", "electron_barrier_eV": 0.29, "hole_barrier_eV": 1.87, "interface_energy_J_per_m2": 0.68, "rough_electron_barrier_at_the_opposite_face_eV": -0.08, "k_mesh": [4, 4, 1], "largest_force_eV_per_angstrom": 0.103, "relaxation_settled": true, "thickest_mixed_layer_angstrom": 0.0, "contact_atoms": 143, "contact_atoms_over_3.6_angstrom_from_the_semiconductors": 92, "structure_from_the_learned_potential": {"lattice_angstrom": [[8.341, 7.223, 0.0], [-10.426, 3.612, 0.0], [-4.032, -1.964, 38.47]], "species": ["Ti", "Ti", "Ti", "Ti", "Ti", "Ti", "Ti", "Ti", "Ti", "Ti", "Ti", "Ti", "Ti", "N", "N", "N", "N", "N", "N", "N", "N", "N", "N", "N", "N", "N", "Ti", "Ti", "Ti", "Ti", "Ti", "Ti", "Ti", "Ti", "Ti", "Ti", "Ti", "Ti", "Ti", "S", "S", "S", "S", "S", "S", "S", "S", "Cd", "Cd", "Cd", "Cd", "Cd", "Cd", "Cd", "S", "S", "S", "S", "S", "S", "S", "Cd", "Cd", "Cd", "Cd", "Cd", "Cd", "Cd", "S", "S", "S", "S", "S", "S", "S", "Cd", "Cd", "Cd", "Cd", "Cd", "Cd", "Cd", "S", "S", "S", "S", "S", "S", "S", "Cd", "Cd", "Cd", "Cd", "Cd", "Cd", "Cd", "S", "S", "S", "S", "S", "S", "S", "Cd", "Cd", "Cd", "Cd", "Cd", "Cd", "Cd", "S", "S", "S", "S", "S", "S", "S", "Cd", "Cd", "Cd", "Cd", "Cd", "Cd", "Cd", "S", "S", "S", "S", "S", "S", "S", "Cd", "Cd", "Cd", "Cd", "Cd", "Cd", "S", "S", "S", "S", "S", "S", "S", "Ti", "Ti", "Ti", "Ti", "Ti", "Ti", "Ti", "Ti", "Ti", "Ti", "Ti", "Ti", "Ti", "N", "N", "N", "N", "N", "N", "N", "N", "N", "N", "N", "N", "N", "Ti", "Ti", "Ti", "Ti", "Ti", "Ti", "Ti", "Ti", "Ti", "Ti", "Ti", "Ti", "Ti", "N", "N", "N", "N", "N", "N", "N", "N", "N", "N", "N", "N", "N", "Ti", "Ti", "Ti", "Ti", "Ti", "Ti", "Ti", "Ti", "Ti", "Ti", "Ti", "Ti", "Ti", "N", "N", "N", "N", "N", "N", "N", "N", "N", "N", "N", "N", "N", "Ti", "Ti", "Ti", "Ti", "Ti", "Ti", "Ti", "Ti", "Ti", "Ti", "Ti", "Ti", "Ti", "N", "N", "N", "N", "N", "N", "N", "N", "N", "N", "N", "N", "N"], "cartesian_positions_angstrom": [[-7.282, 4.931, -15.269], [0.936, 9.084, -15.261], [6.05, 5.751, -15.251], [3.324, 4.376, -15.248], [-4.672, 3.284, -15.257], [3.489, 7.428, -15.252], [-9.996, 3.533, -15.244], [-4.535, 6.297, -15.243], [0.738, 6.026, -15.234], [-1.826, 7.727, -15.234], [-1.947, 4.639, -15.214], [-2.094, 1.596, -15.208], [0.586, 3.014, -15.192], [-6.433, 3.348, -14.139], [-6.292, 6.38, -14.124], [-3.88, 1.684, -14.121], [-0.839, 9.2, -14.072], [1.733, 7.546, -14.064], [4.29, 5.845, -14.059], [-3.602, 7.784, -14.054], [1.419, 1.416, -14.037], [-1.014, 6.139, -14.022], [-3.749, 4.736, -14.02], [1.57, 4.468, -14.013], [7.018, 7.236, -14.013], [-1.168, 3.066, -13.965], [-0.042, 7.612, -13.029], [2.481, 5.984, -13.027], [-2.763, 6.198, -13.005], [-8.205, 3.424, -12.99], [5.242, 7.29, -12.957], [-5.355, 7.885, -12.962], [2.407, 2.904, -12.94], [-2.956, 3.156, -12.94], [-2.651, 9.294, -12.937], [2.76, 9.037, -12.94], [-5.593, 4.814, -12.918], [-0.23, 1.481, -12.898], [-0.202, 4.56, -12.809], [-1.538, 10.605, -11.294], [-6.551, 3.215, -11.274], [5.986, 5.676, -11.242], [0.944, 6.4, -11.242], [-2.219, 4.746, -11.23], [0.712, 2.98, -11.219], [-3.825, 1.539, -11.209], [-6.189, 6.449, -11.185], [2.064, 3.554, -8.958], [4.251, 7.351, -8.9], [-2.098, 3.683, -8.8], [-6.236, 3.61, -8.76], [-2.026, 10.77, -8.755], [0.045, 7.164, -8.787], [-4.357, 7.314, -8.931], [-2.113, 8.315, -8.142], [4.04, 4.939, -8.115], [-1.985, 1.257, -8.083], [-4.2, 4.898, -8.086], [2.103, 8.413, -8.051], [-8.311, 4.818, -8.034], [0.028, 4.779, -8.021], [-8.341, 4.816, -5.5], [4.17, 4.816, -5.5], [-4.17, 4.816, -5.5], [-2.085, 8.427, -5.5], [-2.085, 1.204, -5.5], [0.0, 4.816, -5.5], [2.085, 8.427, -5.5], [-6.256, 3.612, -4.666], [-4.17, 7.223, -4.666], [-2.085, 3.612, -4.666], [0.0, 7.223, -4.666], [0.0, 0.0, -4.666], [2.085, 3.612, -4.666], [4.17, 7.223, -4.666], [-6.256, 3.612, -2.112], [-4.17, 7.223, -2.112], [-2.085, 3.612, -2.112], [0.0, 7.223, -2.112], [0.0, 0.0, -2.112], [2.085, 3.612, -2.112], [4.17, 7.223, -2.112], [-8.341, 4.816, -1.277], [4.17, 4.816, -1.277], [-4.17, 4.816, -1.277], [-2.085, 8.427, -1.277], [-2.085, 1.204, -1.277], [0.0, 4.816, -1.277], [2.085, 8.427, -1.277], [-8.341, 4.816, 1.277], [4.17, 4.816, 1.277], [-4.17, 4.816, 1.277], [-2.085, 8.427, 1.277], [-2.085, 1.204, 1.277], [0.0, 4.816, 1.277], [2.085, 8.427, 1.277], [-6.256, 3.612, 2.112], [-4.17, 7.223, 2.112], [-2.085, 3.612, 2.112], [0.0, 7.223, 2.112], [0.0, 0.0, 2.112], [2.085, 3.612, 2.112], [4.17, 7.223, 2.112], [-6.256, 3.612, 4.666], [-4.17, 7.223, 4.666], [-2.085, 3.612, 4.666], [0.0, 7.223, 4.666], [0.0, 0.0, 4.666], [2.085, 3.612, 4.666], [4.17, 7.223, 4.666], [-8.341, 4.816, 5.5], [4.17, 4.816, 5.5], [-4.17, 4.816, 5.5], [-2.085, 8.427, 5.5], [-2.085, 1.204, 5.5], [0.0, 4.816, 5.5], [2.085, 8.427, 5.5], [-1.922, 8.351, 7.996], [-2.057, 1.282, 8.004], [-4.264, 4.835, 8.013], [2.021, 8.3, 8.019], [-0.03, 4.899, 8.06], [-8.378, 4.777, 8.099], [4.249, 4.844, 8.103], [-6.282, 3.516, 8.871], [2.098, 3.623, 8.871], [4.235, 7.297, 8.884], [-2.158, 10.772, 8.873], [-2.178, 3.671, 8.89], [-4.059, 7.221, 8.904], [0.028, 7.191, 8.978], [4.713, 8.0, 11.251], [-3.007, 3.947, 11.253], [7.703, 6.701, 11.265], [-6.15, 2.854, 11.27], [-3.221, 7.127, 11.278], [2.032, 3.782, 11.323], [2.206, 6.89, 11.958], [-5.786, 5.711, 11.965], [4.798, 5.193, 11.968], [-0.608, 5.429, 11.968], [-0.751, 2.354, 11.975], [-0.458, 8.581, 11.986], [-8.557, 4.394, 11.994], [0.393, 6.958, 13.555], [3.002, 5.312, 13.629], [-5.012, 4.187, 13.634], [0.216, 3.886, 13.639], [-7.574, 5.816, 13.649], [-4.887, 7.219, 13.647], [3.1, 8.331, 13.646], [-2.46, 2.445, 13.651], [5.723, 6.613, 13.656], [-7.823, 2.803, 13.665], [-2.119, 8.626, 13.662], [-2.272, 5.554, 13.66], [0.116, 0.88, 13.679], [1.215, 5.376, 14.736], [3.947, 6.765, 14.743], [1.376, 8.43, 14.744], [-1.355, 7.04, 14.748], [-1.518, 3.965, 14.75], [-6.778, 4.271, 14.756], [-4.238, 2.586, 14.752], [3.802, 3.709, 14.758], [-4.071, 5.634, 14.756], [-1.676, 0.921, 14.766], [-3.913, 8.704, 14.769], [1.062, 2.317, 14.771], [-1.19, 10.096, 14.778], [2.024, 3.798, 15.929], [2.169, 6.846, 15.934], [-5.999, 2.696, 15.938], [-3.271, 4.062, 15.939], [-0.538, 5.467, 15.939], [4.894, 8.234, 15.94], [-0.374, 8.505, 15.948], [-3.123, 7.128, 15.943], [7.475, 6.582, 15.952], [4.742, 5.188, 15.954], [-5.831, 5.743, 15.957], [-8.555, 4.356, 15.964], [-0.71, 2.411, 15.962], [2.983, 5.28, 17.173], [0.262, 3.892, 17.174], [-2.474, 2.494, 17.175], [3.142, 8.335, 17.17], [0.421, 6.941, 17.173], [-2.308, 5.552, 17.171], [-5.03, 4.163, 17.173], [-7.757, 2.775, 17.178], [-2.147, 8.608, 17.175], [-4.873, 7.224, 17.179], [-7.596, 5.839, 17.179], [0.099, 0.835, 17.183], [5.711, 6.668, 17.177], [1.381, 8.427, 18.392], [-1.346, 7.037, 18.392], [-4.074, 5.647, 18.396], [-6.8, 4.26, 18.396], [-1.185, 10.093, 18.396], [-3.915, 8.706, 18.397], [3.786, 3.707, 18.394], [1.059, 2.317, 18.394], [-1.67, 0.927, 18.399], [3.944, 6.762, 18.396], [1.219, 5.374, 18.39], [-1.508, 3.984, 18.395], [-4.235, 2.593, 18.399], [2.188, 6.853, 19.586], [-0.541, 5.462, 19.583], [-3.272, 4.072, 19.586], [-5.994, 2.682, 19.587], [-0.379, 8.517, 19.582], [-3.11, 7.126, 19.582], [-5.836, 5.738, 19.586], [-8.561, 4.352, 19.585], [7.474, 6.575, 19.584], [4.748, 5.187, 19.586], [2.025, 3.798, 19.587], [-0.707, 2.409, 19.585], [4.908, 8.242, 19.587], [-7.756, 2.778, 20.772], [-2.15, 8.61, 20.761], [-4.878, 7.226, 20.774], [-7.604, 5.834, 20.777], [0.096, 0.834, 20.766], [5.702, 6.671, 20.777], [2.984, 5.28, 20.781], [0.257, 3.89, 20.772], [-2.476, 2.499, 20.781], [3.145, 8.336, 20.787], [0.423, 6.944, 20.77], [-2.311, 5.55, 20.769], [-5.038, 4.164, 20.784], [1.397, 8.425, 21.998], [-1.336, 7.038, 21.977], [-4.077, 5.645, 21.989], [-6.796, 4.252, 21.996], [-1.186, 10.091, 21.978], [-3.916, 8.702, 21.981], [3.785, 3.706, 21.99], [1.059, 2.31, 21.987], [-1.678, 0.93, 21.994], [3.953, 6.769, 22.008], [1.231, 5.374, 21.993], [-1.511, 3.98, 21.988], [-4.236, 2.589, 22.01]]}, "structure_relaxed_in_r2scan": {"lattice_angstrom": [[8.341, 7.223, 0.0], [-10.426, 3.612, 0.0], [-4.03, -1.953, 38.483]], "species": ["Ti", "Ti", "Ti", "Ti", "Ti", "Ti", "Ti", "Ti", "Ti", "Ti", "Ti", "Ti", "Ti", "N", "N", "N", "N", "N", "N", "N", "N", "N", "N", "N", "N", "N", "Ti", "Ti", "Ti", "Ti", "Ti", "Ti", "Ti", "Ti", "Ti", "Ti", "Ti", "Ti", "Ti", "S", "S", "S", "S", "S", "S", "S", "S", "Cd", "Cd", "Cd", "Cd", "Cd", "Cd", "Cd", "S", "S", "S", "S", "S", "S", "S", "Cd", "Cd", "Cd", "Cd", "Cd", "Cd", "Cd", "S", "S", "S", "S", "S", "S", "S", "Cd", "Cd", "Cd", "Cd", "Cd", "Cd", "Cd", "S", "S", "S", "S", "S", "S", "S", "Cd", "Cd", "Cd", "Cd", "Cd", "Cd", "Cd", "S", "S", "S", "S", "S", "S", "S", "Cd", "Cd", "Cd", "Cd", "Cd", "Cd", "Cd", "S", "S", "S", "S", "S", "S", "S", "Cd", "Cd", "Cd", "Cd", "Cd", "Cd", "Cd", "S", "S", "S", "S", "S", "S", "S", "Cd", "Cd", "Cd", "Cd", "Cd", "Cd", "S", "S", "S", "S", "S", "S", "S", "Ti", "Ti", "Ti", "Ti", "Ti", "Ti", "Ti", "Ti", "Ti", "Ti", "Ti", "Ti", "Ti", "N", "N", "N", "N", "N", "N", "N", "N", "N", "N", "N", "N", "N", "Ti", "Ti", "Ti", "Ti", "Ti", "Ti", "Ti", "Ti", "Ti", "Ti", "Ti", "Ti", "Ti", "N", "N", "N", "N", "N", "N", "N", "N", "N", "N", "N", "N", "N", "Ti", "Ti", "Ti", "Ti", "Ti", "Ti", "Ti", "Ti", "Ti", "Ti", "Ti", "Ti", "Ti", "N", "N", "N", "N", "N", "N", "N", "N", "N", "N", "N", "N", "N", "Ti", "Ti", "Ti", "Ti", "Ti", "Ti", "Ti", "Ti", "Ti", "Ti", "Ti", "Ti", "Ti", "N", "N", "N", "N", "N", "N", "N", "N", "N", "N", "N", "N", "N"], "cartesian_positions_angstrom": [[-7.286, 4.917, -15.268], [0.933, 9.06, -15.272], [6.033, 5.741, -15.234], [3.34, 4.365, -15.265], [-4.673, 3.273, -15.262], [3.488, 7.413, -15.276], [-9.972, 3.529, -15.23], [-4.521, 6.283, -15.254], [0.738, 6.001, -15.252], [-1.814, 7.73, -15.277], [-1.951, 4.638, -15.238], [-2.106, 1.57, -15.236], [0.596, 2.993, -15.206], [-6.43, 3.343, -14.121], [-6.294, 6.374, -14.116], [-3.879, 1.675, -14.11], [-0.837, 9.186, -14.065], [1.731, 7.512, -14.067], [4.286, 5.828, -14.046], [-3.595, 7.781, -14.062], [1.441, 1.406, -14.019], [-1.009, 6.136, -14.042], [-3.741, 4.731, -14.026], [1.586, 4.47, -14.018], [7.021, 7.225, -14.005], [-1.184, 3.054, -13.987], [-0.052, 7.603, -13.018], [2.497, 5.981, -13.019], [-2.742, 6.23, -13.01], [-8.19, 3.374, -12.96], [5.234, 7.28, -12.938], [-5.331, 7.855, -12.926], [2.388, 2.918, -12.938], [-2.939, 3.173, -12.944], [-2.637, 9.274, -12.92], [2.755, 9.016, -12.898], [-5.558, 4.841, -12.889], [-0.236, 1.483, -12.907], [-0.204, 4.555, -12.828], [-1.546, 10.599, -11.273], [-6.499, 3.248, -11.252], [5.979, 5.649, -11.22], [0.94, 6.39, -11.217], [-2.205, 4.766, -11.228], [0.667, 2.98, -11.208], [-3.76, 1.552, -11.205], [-6.233, 6.474, -11.18], [2.067, 3.567, -8.997], [4.247, 7.351, -8.952], [-2.099, 3.686, -8.842], [-6.238, 3.616, -8.749], [-2.042, 10.774, -8.762], [0.028, 7.168, -8.837], [-4.36, 7.327, -9.003], [-2.124, 8.32, -8.112], [4.041, 4.946, -8.094], [-1.997, 1.265, -8.052], [-4.199, 4.92, -8.066], [2.099, 8.408, -8.038], [-8.323, 4.826, -8.016], [0.024, 4.783, -8.006], [-8.341, 4.816, -5.5], [4.17, 4.816, -5.5], [-4.17, 4.816, -5.5], [-2.085, 8.427, -5.5], [-2.085, 1.204, -5.5], [0.0, 4.816, -5.5], [2.085, 8.427, -5.5], [-6.256, 3.612, -4.666], [-4.17, 7.223, -4.666], [-2.085, 3.612, -4.666], [0.0, 7.223, -4.666], [0.0, 0.0, -4.666], [2.085, 3.612, -4.666], [4.17, 7.223, -4.666], [-6.256, 3.612, -2.112], [-4.17, 7.223, -2.112], [-2.085, 3.612, -2.112], [0.0, 7.223, -2.112], [0.0, 0.0, -2.112], [2.085, 3.612, -2.112], [4.17, 7.223, -2.112], [-8.341, 4.816, -1.277], [4.17, 4.816, -1.277], [-4.17, 4.816, -1.277], [-2.085, 8.427, -1.277], [-2.085, 1.204, -1.277], [0.0, 4.816, -1.277], [2.085, 8.427, -1.277], [-8.341, 4.816, 1.277], [4.17, 4.816, 1.277], [-4.17, 4.816, 1.277], [-2.085, 8.427, 1.277], [-2.085, 1.204, 1.277], [0.0, 4.816, 1.277], [2.085, 8.427, 1.277], [-6.256, 3.612, 2.112], [-4.17, 7.223, 2.112], [-2.085, 3.612, 2.112], [0.0, 7.223, 2.112], [0.0, 0.0, 2.112], [2.085, 3.612, 2.112], [4.17, 7.223, 2.112], [-6.256, 3.612, 4.666], [-4.17, 7.223, 4.666], [-2.085, 3.612, 4.666], [0.0, 7.223, 4.666], [0.0, 0.0, 4.666], [2.085, 3.612, 4.666], [4.17, 7.223, 4.666], [-8.341, 4.816, 5.5], [4.17, 4.816, 5.5], [-4.17, 4.816, 5.5], [-2.085, 8.427, 5.5], [-2.085, 1.204, 5.5], [0.0, 4.816, 5.5], [2.085, 8.427, 5.5], [-1.937, 8.361, 8.002], [-2.072, 1.278, 8.008], [-4.251, 4.823, 8.017], [2.028, 8.311, 8.028], [-0.039, 4.899, 8.074], [-8.378, 4.774, 8.121], [4.254, 4.848, 8.12], [-6.28, 3.518, 8.861], [2.094, 3.628, 8.828], [4.228, 7.296, 8.882], [-2.168, 10.775, 8.857], [-2.17, 3.666, 8.885], [-4.058, 7.213, 8.892], [0.023, 7.203, 8.956], [4.729, 8.015, 11.276], [-3.034, 3.926, 11.277], [7.691, 6.703, 11.276], [-6.132, 2.839, 11.291], [-3.214, 7.119, 11.29], [2.024, 3.797, 11.31], [2.191, 6.901, 11.948], [-5.773, 5.711, 11.957], [4.808, 5.184, 11.963], [-0.597, 5.44, 11.964], [-0.755, 2.344, 11.96], [-0.463, 8.575, 11.99], [-8.558, 4.401, 11.99], [0.388, 6.954, 13.576], [3.013, 5.344, 13.624], [-5.008, 4.195, 13.644], [0.177, 3.886, 13.64], [-7.558, 5.794, 13.651], [-4.899, 7.22, 13.662], [3.084, 8.347, 13.652], [-2.468, 2.424, 13.662], [5.717, 6.591, 13.68], [-7.851, 2.811, 13.663], [-2.106, 8.62, 13.693], [-2.259, 5.551, 13.688], [0.113, 0.902, 13.686], [1.221, 5.367, 14.74], [3.945, 6.771, 14.747], [1.385, 8.435, 14.756], [-1.369, 7.035, 14.766], [-1.522, 3.965, 14.756], [-6.775, 4.27, 14.756], [-4.242, 2.586, 14.734], [3.8, 3.707, 14.76], [-4.07, 5.632, 14.756], [-1.678, 0.917, 14.763], [-3.909, 8.706, 14.772], [1.062, 2.322, 14.766], [-1.191, 10.093, 14.784], [2.027, 3.778, 15.922], [2.191, 6.844, 15.948], [-6.001, 2.723, 15.946], [-3.253, 4.054, 15.952], [-0.546, 5.468, 15.949], [4.882, 8.219, 15.95], [-0.377, 8.49, 15.955], [-3.14, 7.142, 15.956], [7.492, 6.588, 15.968], [4.739, 5.197, 15.96], [-5.826, 5.725, 15.982], [-8.551, 4.346, 15.968], [-0.719, 2.432, 15.976], [2.977, 5.281, 17.181], [0.267, 3.888, 17.182], [-2.472, 2.495, 17.189], [3.139, 8.334, 17.184], [0.424, 6.942, 17.173], [-2.309, 5.552, 17.19], [-5.032, 4.162, 17.188], [-7.76, 2.775, 17.189], [-2.147, 8.61, 17.199], [-4.878, 7.226, 17.186], [-7.598, 5.837, 17.188], [0.101, 0.839, 17.189], [5.708, 6.662, 17.189], [1.385, 8.42, 18.398], [-1.335, 7.034, 18.409], [-4.071, 5.644, 18.401], [-6.804, 4.26, 18.414], [-1.181, 10.1, 18.413], [-3.916, 8.7, 18.42], [3.791, 3.716, 18.397], [1.061, 2.31, 18.406], [-1.67, 0.916, 18.403], [3.955, 6.756, 18.422], [1.209, 5.375, 18.401], [-1.495, 3.982, 18.412], [-4.228, 2.588, 18.39], [2.182, 6.851, 19.595], [-0.546, 5.465, 19.588], [-3.277, 4.065, 19.598], [-5.985, 2.684, 19.592], [-0.374, 8.516, 19.593], [-3.105, 7.126, 19.59], [-5.833, 5.746, 19.597], [-8.562, 4.351, 19.593], [7.474, 6.576, 19.592], [4.749, 5.182, 19.599], [2.026, 3.794, 19.588], [-0.704, 2.401, 19.594], [4.907, 8.25, 19.599], [-7.76, 2.785, 20.77], [-2.141, 8.614, 20.78], [-4.875, 7.239, 20.782], [-7.601, 5.821, 20.774], [0.111, 0.828, 20.778], [5.696, 6.668, 20.775], [2.988, 5.278, 20.774], [0.255, 3.899, 20.767], [-2.453, 2.497, 20.792], [3.139, 8.323, 20.797], [0.423, 6.932, 20.781], [-2.3, 5.548, 20.769], [-5.042, 4.177, 20.809], [1.392, 8.426, 22.009], [-1.336, 7.038, 22.003], [-4.068, 5.65, 21.985], [-6.796, 4.249, 22.001], [-1.177, 10.094, 22.004], [-3.911, 8.704, 22.002], [3.778, 3.713, 22.006], [1.065, 2.319, 22.001], [-1.672, 0.926, 22.008], [3.957, 6.764, 22.023], [1.236, 5.37, 22.01], [-1.508, 3.98, 22.0], [-4.231, 2.577, 22.014]]}}, {"contact_face": "(111)", "contact_strains_percent": [2.3, 2.3], "area_angstrom2": 105.4, "formula": "Cd48N65S58Ti76", "electron_barrier_eV": 0.38, "hole_barrier_eV": 1.78, "interface_energy_J_per_m2": 0.63, "rough_electron_barrier_at_the_opposite_face_eV": -0.17, "k_mesh": [4, 4, 1], "largest_force_eV_per_angstrom": 0.098, "relaxation_settled": true, "thickest_mixed_layer_angstrom": 0.0, "contact_atoms": 141, "contact_atoms_over_3.6_angstrom_from_the_semiconductors": 92, "structure_from_the_learned_potential": {"lattice_angstrom": [[8.341, 7.223, 0.0], [-10.426, 3.612, 0.0], [2.894, -2.775, 38.684]], "species": ["Ti", "Ti", "Ti", "Ti", "Ti", "Ti", "Ti", "Ti", "Ti", "Ti", "Ti", "Ti", "Ti", "N", "N", "N", "N", "N", "N", "N", "N", "N", "N", "N", "N", "N", "Ti", "Ti", "Ti", "Ti", "Ti", "Ti", "Ti", "Ti", "Ti", "Ti", "Ti", "Ti", "S", "S", "S", "S", "S", "S", "S", "S", "Cd", "Cd", "Cd", "Cd", "Cd", "Cd", "Cd", "S", "S", "S", "S", "S", "S", "S", "Cd", "Cd", "Cd", "Cd", "Cd", "Cd", "Cd", "S", "S", "S", "S", "S", "S", "S", "Cd", "Cd", "Cd", "Cd", "Cd", "Cd", "Cd", "S", "S", "S", "S", "S", "S", "S", "Cd", "Cd", "Cd", "Cd", "Cd", "Cd", "Cd", "S", "S", "S", "S", "S", "S", "S", "Cd", "Cd", "Cd", "Cd", "Cd", "Cd", "Cd", "S", "S", "S", "S", "S", "S", "S", "Cd", "Cd", "Cd", "Cd", "Cd", "Cd", "Cd", "S", "S", "S", "S", "S", "S", "S", "Cd", "Cd", "Cd", "Cd", "Cd", "Cd", "S", "S", "S", "S", "S", "S", "S", "S", "Ti", "Ti", "Ti", "Ti", "Ti", "Ti", "Ti", "Ti", "Ti", "Ti", "Ti", "Ti", "N", "N", "N", "N", "N", "N", "N", "N", "N", "N", "N", "N", "N", "Ti", "Ti", "Ti", "Ti", "Ti", "Ti", "Ti", "Ti", "Ti", "Ti", "Ti", "Ti", "Ti", "N", "N", "N", "N", "N", "N", "N", "N", "N", "N", "N", "N", "N", "Ti", "Ti", "Ti", "Ti", "Ti", "Ti", "Ti", "Ti", "Ti", "Ti", "Ti", "Ti", "Ti", "N", "N", "N", "N", "N", "N", "N", "N", "N", "N", "N", "N", "N", "Ti", "Ti", "Ti", "Ti", "Ti", "Ti", "Ti", "Ti", "Ti", "Ti", "Ti", "Ti", "Ti", "N", "N", "N", "N", "N", "N", "N", "N", "N", "N", "N", "N", "N"], "cartesian_positions_angstrom": [[6.788, 6.984, -15.348], [-5.795, 2.837, -15.322], [-2.324, 7.832, -15.316], [2.008, 4.843, -15.304], [-4.08, 5.312, -15.313], [-1.018, 5.061, -15.31], [5.067, 4.526, -15.272], [0.746, 7.561, -15.259], [-7.18, 5.603, -15.267], [0.292, 2.246, -15.265], [-2.806, 2.552, -15.252], [-8.846, 3.162, -15.257], [3.771, 7.274, -15.237], [-5.54, 6.358, -14.181], [-2.492, 6.067, -14.172], [-1.185, 3.287, -14.162], [0.075, 0.493, -14.13], [1.843, 3.067, -14.113], [-7.235, 3.857, -14.096], [-3.766, 8.818, -14.076], [-0.702, 8.612, -14.085], [0.562, 5.801, -14.055], [5.397, 8.028, -14.058], [2.348, 8.301, -14.052], [-4.202, 3.592, -14.05], [3.626, 5.522, -14.031], [-2.206, 9.632, -13.152], [-5.677, 4.601, -13.053], [3.391, 3.764, -13.042], [-0.893, 6.841, -13.03], [0.416, 4.026, -13.033], [-1.303, 1.482, -13.032], [0.99, 9.333, -13.015], [-3.952, 6.993, -12.99], [5.262, 6.344, -12.973], [-2.544, 4.371, -12.97], [-4.456, 1.809, -12.953], [2.158, 6.52, -12.83], [-5.832, 3.036, -11.319], [0.489, 7.706, -11.315], [1.937, 4.558, -11.306], [7.152, 6.88, -11.299], [-5.674, 6.417, -11.3], [-1.227, 3.141, -11.301], [3.901, 7.287, -11.289], [-2.453, 6.212, -11.262], [-4.141, 7.099, -9.083], [-2.018, 3.652, -8.871], [2.144, 3.691, -8.825], [-0.023, 7.263, -8.809], [-6.24, 3.601, -8.789], [4.159, 7.202, -8.72], [8.245, 7.211, -8.792], [-8.375, 4.831, -8.192], [-2.148, 8.407, -8.107], [-4.127, 4.77, -8.078], [4.29, 4.777, -8.075], [0.032, 4.868, -8.05], [-2.122, 1.255, -8.038], [2.077, 8.426, -8.003], [-8.341, 4.816, -5.5], [4.17, 4.816, -5.5], [-4.17, 4.816, -5.5], [-2.085, 8.427, -5.5], [-2.085, 1.204, -5.5], [0.0, 4.816, -5.5], [2.085, 8.427, -5.5], [-6.256, 3.612, -4.666], [-4.17, 7.223, -4.666], [-2.085, 3.612, -4.666], [0.0, 7.223, -4.666], [0.0, 0.0, -4.666], [2.085, 3.612, -4.666], [4.17, 7.223, -4.666], [-6.256, 3.612, -2.112], [-4.17, 7.223, -2.112], [-2.085, 3.612, -2.112], [0.0, 7.223, -2.112], [0.0, 0.0, -2.112], [2.085, 3.612, -2.112], [4.17, 7.223, -2.112], [-8.341, 4.816, -1.277], [4.17, 4.816, -1.277], [-4.17, 4.816, -1.277], [-2.085, 8.427, -1.277], [-2.085, 1.204, -1.277], [0.0, 4.816, -1.277], [2.085, 8.427, -1.277], [-8.341, 4.816, 1.277], [4.17, 4.816, 1.277], [-4.17, 4.816, 1.277], [-2.085, 8.427, 1.277], [-2.085, 1.204, 1.277], [0.0, 4.816, 1.277], [2.085, 8.427, 1.277], [-6.256, 3.612, 2.112], [-4.17, 7.223, 2.112], [-2.085, 3.612, 2.112], [0.0, 7.223, 2.112], [0.0, 0.0, 2.112], [2.085, 3.612, 2.112], [4.17, 7.223, 2.112], [-6.256, 3.612, 4.666], [-4.17, 7.223, 4.666], [-2.085, 3.612, 4.666], [0.0, 7.223, 4.666], [0.0, 0.0, 4.666], [2.085, 3.612, 4.666], [4.17, 7.223, 4.666], [-8.341, 4.816, 5.5], [4.17, 4.816, 5.5], [-4.17, 4.816, 5.5], [-2.085, 8.427, 5.5], [-2.085, 1.204, 5.5], [0.0, 4.816, 5.5], [2.085, 8.427, 5.5], [-8.327, 4.777, 7.99], [-2.251, 8.3, 8.019], [-2.038, 1.236, 8.024], [-4.315, 4.953, 8.035], [2.1, 8.414, 8.057], [0.076, 4.826, 8.066], [4.227, 4.724, 8.091], [-2.13, 3.7, 8.656], [-2.069, 10.772, 8.784], [4.24, 7.224, 8.875], [-0.032, 7.266, 8.9], [-6.314, 3.559, 8.966], [2.073, 3.52, 8.975], [-4.216, 7.206, 9.056], [-2.3, 4.111, 11.066], [-9.833, 3.526, 11.192], [4.809, 7.534, 11.246], [-0.354, 7.819, 11.292], [2.007, 2.66, 11.35], [-6.924, 3.328, 11.4], [-0.842, 2.148, 11.969], [6.748, 5.919, 11.994], [-2.47, 6.44, 12.072], [-4.192, 2.847, 12.156], [0.455, 5.035, 12.146], [3.676, 4.817, 12.157], [2.272, 7.626, 12.17], [-5.472, 5.637, 12.205], [-2.141, 8.792, 13.715], [2.164, 5.803, 13.762], [-1.421, 0.708, 13.777], [5.2, 5.55, 13.825], [-8.675, 4.16, 13.806], [0.345, 3.322, 13.821], [3.524, 3.064, 13.828], [0.945, 8.602, 13.848], [-5.562, 3.9, 13.867], [-0.854, 6.039, 13.871], [3.951, 8.357, 13.876], [-3.958, 6.305, 13.92], [0.236, 1.512, 14.875], [-0.554, 9.614, 14.879], [2.002, 4.042, 14.906], [-7.118, 4.883, 14.918], [0.737, 6.837, 14.926], [3.779, 6.546, 14.933], [-0.991, 4.331, 14.939], [-5.355, 7.395, 14.95], [-2.766, 1.755, 14.943], [-5.812, 2.113, 14.952], [6.867, 6.228, 14.955], [-2.304, 7.104, 14.975], [-4.084, 4.638, 14.99], [-1.224, 2.558, 16.058], [-1.97, 10.615, 16.086], [-4.169, 2.852, 16.101], [-2.456, 5.293, 16.111], [1.846, 2.293, 16.104], [3.606, 4.793, 16.128], [-0.703, 7.861, 16.112], [-7.275, 3.129, 16.113], [-3.748, 8.118, 16.133], [2.35, 7.555, 16.131], [0.618, 5.076, 16.155], [5.386, 7.25, 16.158], [-5.568, 5.632, 16.185], [-5.675, 3.858, 17.355], [-3.912, 6.356, 17.363], [3.439, 3.036, 17.364], [0.417, 3.301, 17.341], [-2.61, 3.572, 17.343], [-2.138, 8.861, 17.348], [5.232, 5.507, 17.366], [2.196, 5.812, 17.368], [-0.852, 6.087, 17.352], [-8.725, 4.136, 17.335], [-1.336, 0.79, 17.338], [3.96, 8.299, 17.355], [0.905, 8.59, 17.349], [-5.359, 7.378, 18.567], [6.84, 6.265, 18.565], [3.792, 6.543, 18.566], [0.743, 6.823, 18.562], [-2.306, 7.092, 18.562], [0.255, 1.547, 18.553], [-2.781, 1.826, 18.55], [-5.827, 2.106, 18.558], [-0.541, 9.602, 18.567], [2.02, 4.048, 18.561], [-1.024, 4.319, 18.549], [-4.069, 4.597, 18.551], [-7.125, 4.881, 18.565], [-5.514, 5.613, 19.76], [-3.75, 8.116, 19.758], [3.63, 4.788, 19.768], [0.581, 5.066, 19.761], [-2.469, 5.337, 19.756], [-1.981, 10.616, 19.754], [5.397, 7.284, 19.759], [2.352, 7.565, 19.761], [-0.697, 7.842, 19.756], [1.865, 2.285, 19.759], [-1.18, 2.558, 19.755], [-4.228, 2.837, 19.756], [-7.275, 3.116, 19.757], [5.237, 5.527, 20.971], [-1.34, 0.796, 20.948], [3.951, 8.306, 20.968], [0.907, 8.58, 20.963], [-2.147, 8.854, 20.957], [0.42, 3.305, 20.94], [-2.636, 3.578, 20.952], [-5.678, 3.858, 20.964], [-8.718, 4.128, 20.953], [2.187, 5.815, 20.97], [-0.869, 6.085, 20.95], [-3.915, 6.36, 20.962], [3.47, 3.031, 20.961], [-5.348, 7.398, 22.17], [6.856, 6.251, 22.167], [3.806, 6.546, 22.176], [0.744, 6.823, 22.16], [-2.332, 7.094, 22.158], [0.268, 1.532, 22.157], [-2.787, 1.815, 22.157], [-5.83, 2.098, 22.168], [-0.543, 9.594, 22.162], [2.033, 4.05, 22.162], [-1.032, 4.319, 22.154], [-4.08, 4.609, 22.166], [-7.108, 4.88, 22.162]]}, "structure_relaxed_in_r2scan": {"lattice_angstrom": [[8.341, 7.223, 0.0], [-10.426, 3.612, 0.0], [2.892, -2.778, 38.714]], "species": ["Ti", "Ti", "Ti", "Ti", "Ti", "Ti", "Ti", "Ti", "Ti", "Ti", "Ti", "Ti", "Ti", "N", "N", "N", "N", "N", "N", "N", "N", "N", "N", "N", "N", "N", "Ti", "Ti", "Ti", "Ti", "Ti", "Ti", "Ti", "Ti", "Ti", "Ti", "Ti", "Ti", "S", "S", "S", "S", "S", "S", "S", "S", "Cd", "Cd", "Cd", "Cd", "Cd", "Cd", "Cd", "S", "S", "S", "S", "S", "S", "S", "Cd", "Cd", "Cd", "Cd", "Cd", "Cd", "Cd", "S", "S", "S", "S", "S", "S", "S", "Cd", "Cd", "Cd", "Cd", "Cd", "Cd", "Cd", "S", "S", "S", "S", "S", "S", "S", "Cd", "Cd", "Cd", "Cd", "Cd", "Cd", "Cd", "S", "S", "S", "S", "S", "S", "S", "Cd", "Cd", "Cd", "Cd", "Cd", "Cd", "Cd", "S", "S", "S", "S", "S", "S", "S", "Cd", "Cd", "Cd", "Cd", "Cd", "Cd", "Cd", "S", "S", "S", "S", "S", "S", "S", "Cd", "Cd", "Cd", "Cd", "Cd", "Cd", "S", "S", "S", "S", "S", "S", "S", "S", "Ti", "Ti", "Ti", "Ti", "Ti", "Ti", "Ti", "Ti", "Ti", "Ti", "Ti", "Ti", "N", "N", "N", "N", "N", "N", "N", "N", "N", "N", "N", "N", "N", "Ti", "Ti", "Ti", "Ti", "Ti", "Ti", "Ti", "Ti", "Ti", "Ti", "Ti", "Ti", "Ti", "N", "N", "N", "N", "N", "N", "N", "N", "N", "N", "N", "N", "N", "Ti", "Ti", "Ti", "Ti", "Ti", "Ti", "Ti", "Ti", "Ti", "Ti", "Ti", "Ti", "Ti", "N", "N", "N", "N", "N", "N", "N", "N", "N", "N", "N", "N", "N", "Ti", "Ti", "Ti", "Ti", "Ti", "Ti", "Ti", "Ti", "Ti", "Ti", "Ti", "Ti", "Ti", "N", "N", "N", "N", "N", "N", "N", "N", "N", "N", "N", "N", "N"], "cartesian_positions_angstrom": [[6.779, 6.985, -15.367], [-5.787, 2.844, -15.358], [-2.327, 7.833, -15.336], [2.006, 4.855, -15.332], [-4.079, 5.314, -15.326], [-1.026, 5.056, -15.327], [5.065, 4.513, -15.294], [0.728, 7.577, -15.252], [-7.18, 5.624, -15.266], [0.292, 2.24, -15.262], [-2.801, 2.551, -15.269], [-8.84, 3.172, -15.254], [3.765, 7.271, -15.253], [-5.532, 6.361, -14.176], [-2.492, 6.066, -14.179], [-1.19, 3.287, -14.159], [0.06, 0.484, -14.156], [1.837, 3.083, -14.134], [-7.226, 3.861, -14.116], [-3.767, 8.819, -14.09], [-0.711, 8.604, -14.084], [0.553, 5.806, -14.069], [5.383, 8.021, -14.079], [2.354, 8.316, -14.062], [-4.205, 3.602, -14.068], [3.636, 5.528, -14.057], [-2.203, 9.63, -13.155], [-5.681, 4.597, -13.051], [3.393, 3.787, -13.043], [-0.895, 6.84, -13.009], [0.423, 4.031, -13.039], [-1.314, 1.456, -13.028], [1.0, 9.357, -13.013], [-3.94, 7.011, -12.988], [5.269, 6.344, -12.972], [-2.554, 4.353, -12.967], [-4.446, 1.82, -12.965], [2.167, 6.517, -12.853], [-5.831, 3.05, -11.303], [0.505, 7.702, -11.31], [1.932, 4.566, -11.3], [7.185, 6.879, -11.278], [-5.674, 6.429, -11.314], [-1.203, 3.128, -11.309], [3.901, 7.281, -11.282], [-2.457, 6.192, -11.264], [-4.144, 7.073, -9.123], [-2.013, 3.624, -8.898], [2.146, 3.674, -8.857], [-0.034, 7.239, -8.828], [-6.244, 3.596, -8.801], [4.147, 7.187, -8.73], [8.236, 7.186, -8.839], [-8.39, 4.817, -8.174], [-2.158, 8.386, -8.089], [-4.123, 4.752, -8.064], [4.286, 4.759, -8.058], [0.032, 4.846, -8.032], [-2.127, 1.232, -8.02], [2.063, 8.416, -7.992], [-8.341, 4.816, -5.5], [4.17, 4.816, -5.5], [-4.17, 4.816, -5.5], [-2.085, 8.427, -5.5], [-2.085, 1.204, -5.5], [0.0, 4.816, -5.5], [2.085, 8.427, -5.5], [-6.256, 3.612, -4.666], [-4.17, 7.223, -4.666], [-2.085, 3.612, -4.666], [0.0, 7.223, -4.666], [0.0, 0.0, -4.666], [2.085, 3.612, -4.666], [4.17, 7.223, -4.666], [-6.256, 3.612, -2.112], [-4.17, 7.223, -2.112], [-2.085, 3.612, -2.112], [0.0, 7.223, -2.112], [0.0, 0.0, -2.112], [2.085, 3.612, -2.112], [4.17, 7.223, -2.112], [-8.341, 4.816, -1.277], [4.17, 4.816, -1.277], [-4.17, 4.816, -1.277], [-2.085, 8.427, -1.277], [-2.085, 1.204, -1.277], [0.0, 4.816, -1.277], [2.085, 8.427, -1.277], [-8.341, 4.816, 1.277], [4.17, 4.816, 1.277], [-4.17, 4.816, 1.277], [-2.085, 8.427, 1.277], [-2.085, 1.204, 1.277], [0.0, 4.816, 1.277], [2.085, 8.427, 1.277], [-6.256, 3.612, 2.112], [-4.17, 7.223, 2.112], [-2.085, 3.612, 2.112], [0.0, 7.223, 2.112], [0.0, 0.0, 2.112], [2.085, 3.612, 2.112], [4.17, 7.223, 2.112], [-6.256, 3.612, 4.666], [-4.17, 7.223, 4.666], [-2.085, 3.612, 4.666], [0.0, 7.223, 4.666], [0.0, 0.0, 4.666], [2.085, 3.612, 4.666], [4.17, 7.223, 4.666], [-8.341, 4.816, 5.5], [4.17, 4.816, 5.5], [-4.17, 4.816, 5.5], [-2.085, 8.427, 5.5], [-2.085, 1.204, 5.5], [0.0, 4.816, 5.5], [2.085, 8.427, 5.5], [-8.32, 4.77, 7.992], [-2.234, 8.296, 8.028], [-2.036, 1.215, 8.033], [-4.289, 4.947, 8.05], [2.099, 8.405, 8.062], [0.08, 4.838, 8.082], [4.228, 4.726, 8.107], [-2.118, 3.682, 8.635], [-2.06, 10.762, 8.764], [4.237, 7.219, 8.86], [-0.032, 7.27, 8.912], [-6.29, 3.558, 8.936], [2.08, 3.517, 8.947], [-4.208, 7.207, 9.052], [-2.263, 4.08, 11.065], [-9.77, 3.556, 11.193], [4.792, 7.466, 11.281], [-0.386, 7.849, 11.346], [2.012, 2.665, 11.365], [-6.908, 3.343, 11.399], [-0.831, 2.124, 11.97], [6.816, 5.925, 12.032], [-2.476, 6.385, 12.061], [-4.164, 2.858, 12.19], [0.48, 5.044, 12.167], [3.662, 4.856, 12.162], [2.243, 7.644, 12.171], [-5.52, 5.631, 12.198], [-2.127, 8.824, 13.758], [2.142, 5.8, 13.794], [-1.381, 0.718, 13.801], [5.205, 5.558, 13.827], [-8.67, 4.149, 13.803], [0.339, 3.334, 13.846], [3.534, 3.072, 13.824], [0.919, 8.602, 13.871], [-5.556, 3.886, 13.879], [-0.876, 6.037, 13.872], [3.946, 8.381, 13.889], [-3.964, 6.29, 13.914], [0.25, 1.513, 14.878], [-0.553, 9.623, 14.898], [1.992, 4.033, 14.928], [-7.137, 4.886, 14.926], [0.731, 6.85, 14.945], [3.798, 6.564, 14.94], [-0.983, 4.344, 14.969], [-5.354, 7.4, 14.961], [-2.76, 1.726, 14.961], [-5.817, 2.109, 14.955], [6.863, 6.241, 14.984], [-2.309, 7.115, 14.968], [-4.101, 4.651, 15.021], [-1.223, 2.565, 16.068], [-1.964, 10.627, 16.114], [-4.185, 2.864, 16.123], [-2.461, 5.286, 16.12], [1.828, 2.296, 16.139], [3.612, 4.789, 16.119], [-0.71, 7.851, 16.141], [-7.252, 3.115, 16.129], [-3.752, 8.099, 16.136], [2.356, 7.569, 16.14], [0.633, 5.111, 16.183], [5.388, 7.245, 16.219], [-5.586, 5.653, 16.208], [-5.678, 3.862, 17.375], [-3.911, 6.359, 17.376], [3.446, 3.037, 17.379], [0.408, 3.301, 17.363], [-2.615, 3.574, 17.358], [-2.142, 8.86, 17.36], [5.226, 5.51, 17.381], [2.199, 5.813, 17.376], [-0.864, 6.086, 17.363], [-8.724, 4.148, 17.357], [-1.338, 0.804, 17.354], [3.952, 8.316, 17.371], [0.904, 8.591, 17.375], [-5.35, 7.414, 18.583], [6.856, 6.259, 18.578], [3.771, 6.544, 18.59], [0.743, 6.826, 18.587], [-2.298, 7.084, 18.589], [0.233, 1.525, 18.583], [-2.777, 1.83, 18.564], [-5.818, 2.094, 18.589], [-0.543, 9.617, 18.583], [2.038, 4.019, 18.585], [-1.013, 4.326, 18.557], [-4.077, 4.616, 18.576], [-7.131, 4.875, 18.59], [-5.518, 5.618, 19.778], [-3.75, 8.12, 19.774], [3.622, 4.787, 19.786], [0.581, 5.067, 19.772], [-2.469, 5.33, 19.766], [-1.978, 10.618, 19.778], [5.391, 7.29, 19.774], [2.35, 7.573, 19.787], [-0.702, 7.846, 19.776], [1.857, 2.283, 19.777], [-1.183, 2.568, 19.77], [-4.233, 2.844, 19.774], [-7.274, 3.113, 19.78], [5.227, 5.51, 20.982], [-1.331, 0.788, 20.948], [3.946, 8.31, 20.998], [0.901, 8.568, 20.976], [-2.164, 8.872, 20.953], [0.419, 3.314, 20.956], [-2.635, 3.577, 20.959], [-5.689, 3.863, 20.99], [-8.717, 4.143, 20.967], [2.184, 5.822, 20.967], [-0.879, 6.077, 20.963], [-3.901, 6.354, 20.966], [3.478, 3.041, 20.972], [-5.355, 7.403, 22.194], [6.851, 6.25, 22.182], [3.8, 6.544, 22.201], [0.741, 6.821, 22.176], [-2.337, 7.098, 22.174], [0.258, 1.532, 22.182], [-2.79, 1.817, 22.178], [-5.835, 2.1, 22.192], [-0.543, 9.598, 22.183], [2.037, 4.048, 22.188], [-1.033, 4.32, 22.181], [-4.08, 4.604, 22.196], [-7.114, 4.88, 22.188]]}}, {"contact_face": "(100)", "contact_strains_percent": [2.4, -1.5], "area_angstrom2": 90.4, "formula": "Cd42N67S48Ti70", "electron_barrier_eV": 0.15, "hole_barrier_eV": 2.01, "interface_energy_J_per_m2": 1.06, "rough_electron_barrier_at_the_opposite_face_eV": 0.43, "depth_of_the_deepest_atom_whose_bonding_differs_from_the_bulks_angstrom": 4.0, "k_mesh": [4, 4, 1], "largest_force_eV_per_angstrom": 0.068, "relaxation_settled": true, "thickest_mixed_layer_angstrom": 0.0, "contact_atoms": 137, "contact_atoms_over_3.6_angstrom_from_the_semiconductors": 94, "structure_from_the_learned_potential": {"lattice_angstrom": [[-4.17, 7.223, 0.0], [-8.341, -7.223, 0.0], [-1.402, 0.863, 40.798]], "species": ["N", "Ti", "Ti", "N", "N", "N", "Ti", "N", "Ti", "N", "Ti", "N", "Ti", "Ti", "Ti", "Ti", "N", "N", "N", "Ti", "Ti", "Ti", "N", "Ti", "Ti", "Ti", "Ti", "N", "N", "N", "N", "N", "N", "Ti", "Ti", "Ti", "Ti", "S", "S", "S", "S", "S", "S", "Cd", "Cd", "Cd", "Cd", "Cd", "Cd", "S", "S", "S", "S", "S", "S", "Cd", "Cd", "Cd", "Cd", "Cd", "Cd", "S", "S", "S", "S", "S", "S", "Cd", "Cd", "Cd", "Cd", "Cd", "Cd", "S", "S", "S", "S", "S", "S", "Cd", "Cd", "Cd", "Cd", "Cd", "Cd", "S", "S", "S", "S", "S", "S", "Cd", "Cd", "Cd", "Cd", "Cd", "Cd", "S", "S", "S", "S", "S", "S", "Cd", "Cd", "Cd", "Cd", "Cd", "Cd", "S", "S", "S", "S", "S", "S", "Cd", "Cd", "Cd", "Cd", "Cd", "Cd", "S", "S", "S", "S", "S", "S", "N", "N", "Ti", "Ti", "Ti", "N", "Ti", "N", "N", "N", "N", "N", "Ti", "Ti", "N", "N", "Ti", "Ti", "Ti", "Ti", "Ti", "Ti", "Ti", "Ti", "N", "N", "N", "N", "Ti", "Ti", "Ti", "Ti", "Ti", "Ti", "N", "N", "N", "N", "N", "N", "N", "N", "N", "N", "N", "N", "N", "N", "N", "N", "Ti", "Ti", "Ti", "Ti", "Ti", "Ti", "Ti", "Ti", "Ti", "Ti", "N", "N", "N", "N", "N", "N", "N", "N", "N", "N", "Ti", "Ti", "Ti", "Ti", "Ti", "Ti", "Ti", "Ti", "Ti", "Ti", "N", "N", "N", "N", "N", "N", "N", "N", "N", "N", "Ti", "Ti", "Ti", "Ti", "Ti", "Ti", "Ti", "Ti", "Ti", "Ti"], "cartesian_positions_angstrom": [[-2.237, -1.453, -15.34], [-7.863, -4.719, -15.442], [-9.965, -1.082, -15.414], [-1.407, 1.438, -15.332], [-8.907, -2.912, -15.33], [-7.23, 2.882, -15.326], [-6.173, 1.086, -15.4], [-8.064, -0.005, -15.322], [-4.121, -2.527, -15.374], [-4.328, 2.167, -15.3], [-7.025, -1.818, -15.373], [-3.493, 5.055, -15.322], [-2.474, 3.24, -15.366], [-3.29, 0.369, -15.365], [-4.54, 6.856, -15.376], [-9.151, 1.791, -15.356], [-6.003, -3.625, -15.301], [-11.018, 0.71, -15.312], [-5.152, -0.718, -15.288], [-5.347, 3.97, -15.35], [-7.241, 3.014, -13.344], [-8.249, 0.041, -13.34], [-9.915, -1.124, -13.385], [-9.066, -2.903, -13.327], [-1.492, 1.353, -13.317], [-5.872, -3.71, -13.295], [-4.937, -0.751, -13.288], [-4.585, 6.854, -13.299], [-3.257, 0.381, -13.26], [-2.425, 3.286, -13.248], [-5.338, 3.994, -13.245], [-4.101, -2.55, -13.228], [-9.14, 1.785, -13.206], [-11.022, 0.55, -13.158], [-3.501, 5.113, -13.159], [-2.185, -1.451, -13.074], [-4.165, 2.318, -12.984], [-7.03, -1.816, -12.419], [-6.248, 1.093, -12.399], [-7.932, -4.761, -12.122], [-11.059, -0.858, -11.018], [-2.353, -1.419, -10.741], [-3.904, 2.435, -10.664], [-4.308, 7.036, -9.211], [-3.946, 0.136, -9.129], [-6.14, 3.697, -9.075], [-2.254, 3.543, -8.946], [-8.358, 0.066, -8.391], [-6.226, -3.561, -8.269], [-6.195, 1.239, -8.156], [-8.448, -2.428, -8.146], [-10.529, 1.203, -8.062], [-4.138, -2.319, -8.046], [-1.878, 1.194, -8.022], [-4.167, 4.818, -7.949], [-10.426, 1.204, -5.5], [-4.17, -2.408, -5.5], [-8.341, -2.408, -5.5], [-6.256, 1.204, -5.5], [-4.17, 4.816, -5.5], [-2.085, 1.204, -5.5], [-8.341, 0.0, -4.666], [-6.256, 3.612, -4.666], [-6.256, -3.612, -4.666], [-4.17, 0.0, -4.666], [-2.085, 3.612, -4.666], [0.0, 0.0, -4.666], [-8.341, 0.0, -2.112], [-6.256, 3.612, -2.112], [-6.256, -3.612, -2.112], [-4.17, 0.0, -2.112], [-2.085, 3.612, -2.112], [0.0, 0.0, -2.112], [-10.426, 1.204, -1.277], [-4.17, -2.408, -1.277], [-8.341, -2.408, -1.277], [-6.256, 1.204, -1.277], [-4.17, 4.816, -1.277], [-2.085, 1.204, -1.277], [-10.426, 1.204, 1.277], [-4.17, -2.408, 1.277], [-8.341, -2.408, 1.277], [-6.256, 1.204, 1.277], [-4.17, 4.816, 1.277], [-2.085, 1.204, 1.277], [-8.341, 0.0, 2.112], [-6.256, 3.612, 2.112], [-6.256, -3.612, 2.112], [-4.17, 0.0, 2.112], [-2.085, 3.612, 2.112], [0.0, 0.0, 2.112], [-8.341, 0.0, 4.666], [-6.256, 3.612, 4.666], [-6.256, -3.612, 4.666], [-4.17, 0.0, 4.666], [-2.085, 3.612, 4.666], [0.0, 0.0, 4.666], [-10.426, 1.204, 5.5], [-4.17, -2.408, 5.5], [-8.341, -2.408, 5.5], [-6.256, 1.204, 5.5], [-4.17, 4.816, 5.5], [-2.085, 1.204, 5.5], [-8.348, -2.459, 8.031], [-10.433, 1.153, 8.032], [-6.188, 1.128, 8.042], [-4.103, -2.483, 8.042], [-2.136, 1.297, 8.057], [-4.221, 4.908, 8.057], [-6.237, -3.65, 8.789], [-8.322, -0.039, 8.789], [-4.115, -0.083, 8.904], [-6.2, 3.529, 8.904], [-2.141, 3.712, 8.914], [-0.056, 0.1, 8.914], [-6.201, -3.9, 11.279], [-8.286, -0.288, 11.279], [-6.251, 3.408, 11.429], [-4.166, -0.203, 11.43], [-0.21, 0.333, 11.443], [-2.296, 3.944, 11.443], [-8.21, -2.637, 12.237], [-10.294, 0.975, 12.237], [-4.474, 5.151, 12.26], [-2.388, 1.539, 12.261], [-6.285, 0.909, 12.272], [-4.199, -2.703, 12.271], [-6.39, -4.514, 14.843], [-8.475, -0.902, 14.844], [-7.477, -2.738, 14.813], [-9.562, 0.873, 14.813], [-6.542, 0.206, 14.821], [-5.544, -1.619, 14.853], [-4.457, -3.406, 14.821], [-7.63, 1.992, 14.853], [-11.378, -0.257, 14.887], [-9.292, -3.868, 14.888], [-4.652, 1.212, 14.896], [-6.737, 4.823, 14.895], [-4.859, 5.843, 14.873], [-2.774, 2.232, 14.874], [-1.73, 0.425, 14.93], [-3.815, 4.037, 14.931], [-8.245, -5.664, 14.983], [-10.33, -2.053, 14.984], [-5.702, 3.016, 14.994], [-3.617, -0.595, 14.993], [-8.434, -0.911, 16.95], [-6.349, -4.522, 16.948], [-7.65, 1.948, 16.952], [-5.566, -1.663, 16.952], [-7.418, -2.736, 16.919], [-9.502, 0.876, 16.919], [-6.574, 0.158, 16.924], [-4.488, -3.454, 16.923], [-9.269, -3.846, 16.995], [-11.355, -0.234, 16.994], [-6.771, 4.816, 16.998], [-4.686, 1.205, 16.999], [-1.75, 0.462, 17.008], [-3.835, 4.073, 17.009], [-4.877, 5.879, 16.964], [-2.792, 2.267, 16.964], [-8.223, -5.65, 16.971], [-10.308, -2.038, 16.972], [-5.731, 3.008, 16.977], [-3.646, -0.603, 16.976], [-4.689, 1.211, 19.119], [-9.269, -3.84, 19.122], [-3.846, 4.096, 19.124], [-6.774, 4.822, 19.119], [-5.528, -1.668, 19.1], [-8.442, -0.943, 19.105], [-11.353, -0.229, 19.114], [-1.761, 0.485, 19.121], [-7.612, 1.943, 19.106], [-6.357, -4.554, 19.098], [-4.89, 5.903, 19.086], [-9.482, 0.867, 19.059], [-8.227, -5.644, 19.072], [-2.806, 2.291, 19.086], [-5.732, 3.018, 19.077], [-4.492, -3.475, 19.059], [-7.397, -2.744, 19.058], [-10.312, -2.034, 19.072], [-3.648, -0.593, 19.077], [-6.577, 0.137, 19.059], [-5.73, 3.019, 21.213], [-10.312, -2.034, 21.217], [-4.891, 5.908, 21.214], [-3.646, -0.592, 21.206], [-6.565, 0.133, 21.222], [-9.479, 0.858, 21.215], [-8.227, -5.645, 21.21], [-2.807, 2.298, 21.22], [-4.48, -3.478, 21.214], [-7.394, -2.752, 21.218], [-1.769, 0.491, 21.214], [-6.353, -4.557, 21.207], [-9.269, -3.836, 21.225], [-3.853, 4.103, 21.215], [-6.774, 4.827, 21.22], [-5.522, -1.67, 21.209], [-8.439, -0.946, 21.219], [-11.354, -0.226, 21.209], [-4.689, 1.216, 21.216], [-7.61, 1.941, 21.225], [-6.769, 4.829, 23.325], [-11.356, -0.23, 23.296], [-1.768, 0.493, 23.312], [-4.686, 1.217, 23.318], [-7.602, 1.94, 23.34], [-6.351, -4.561, 23.32], [-9.271, -3.84, 23.327], [-3.852, 4.107, 23.318], [-5.518, -1.671, 23.316], [-8.433, -0.949, 23.347], [-2.817, 2.297, 23.364], [-7.392, -2.756, 23.385], [-10.318, -2.031, 23.368], [-4.906, 5.91, 23.339], [-3.642, -0.589, 23.329], [-6.553, 0.138, 23.396], [-9.48, 0.862, 23.376], [-8.232, -5.649, 23.346], [-5.728, 3.029, 23.346], [-4.469, -3.468, 23.376]]}, "structure_relaxed_in_r2scan": {"lattice_angstrom": [[-4.17, 7.223, 0.0], [-8.341, -7.223, 0.0], [-1.402, 0.863, 40.819]], "species": ["N", "Ti", "Ti", "N", "N", "N", "Ti", "N", "Ti", "N", "Ti", "N", "Ti", "Ti", "Ti", "Ti", "N", "N", "N", "Ti", "Ti", "Ti", "N", "Ti", "Ti", "Ti", "Ti", "N", "N", "N", "N", "N", "N", "Ti", "Ti", "Ti", "Ti", "S", "S", "S", "S", "S", "S", "Cd", "Cd", "Cd", "Cd", "Cd", "Cd", "S", "S", "S", "S", "S", "S", "Cd", "Cd", "Cd", "Cd", "Cd", "Cd", "S", "S", "S", "S", "S", "S", "Cd", "Cd", "Cd", "Cd", "Cd", "Cd", "S", "S", "S", "S", "S", "S", "Cd", "Cd", "Cd", "Cd", "Cd", "Cd", "S", "S", "S", "S", "S", "S", "Cd", "Cd", "Cd", "Cd", "Cd", "Cd", "S", "S", "S", "S", "S", "S", "Cd", "Cd", "Cd", "Cd", "Cd", "Cd", "S", "S", "S", "S", "S", "S", "Cd", "Cd", "Cd", "Cd", "Cd", "Cd", "S", "S", "S", "S", "S", "S", "N", "N", "Ti", "Ti", "Ti", "N", "Ti", "N", "N", "N", "N", "N", "Ti", "Ti", "N", "N", "Ti", "Ti", "Ti", "Ti", "Ti", "Ti", "Ti", "Ti", "N", "N", "N", "N", "Ti", "Ti", "Ti", "Ti", "Ti", "Ti", "N", "N", "N", "N", "N", "N", "N", "N", "N", "N", "N", "N", "N", "N", "N", "N", "Ti", "Ti", "Ti", "Ti", "Ti", "Ti", "Ti", "Ti", "Ti", "Ti", "N", "N", "N", "N", "N", "N", "N", "N", "N", "N", "Ti", "Ti", "Ti", "Ti", "Ti", "Ti", "Ti", "Ti", "Ti", "Ti", "N", "N", "N", "N", "N", "N", "N", "N", "N", "N", "Ti", "Ti", "Ti", "Ti", "Ti", "Ti", "Ti", "Ti", "Ti", "Ti"], "cartesian_positions_angstrom": [[-2.238, -1.456, -15.354], [-7.86, -4.724, -15.467], [-9.966, -1.08, -15.417], [-1.41, 1.432, -15.348], [-8.912, -2.917, -15.338], [-7.23, 2.874, -15.328], [-6.165, 1.083, -15.446], [-8.066, -0.016, -15.323], [-4.103, -2.52, -15.367], [-4.335, 2.163, -15.321], [-7.031, -1.825, -15.372], [-3.492, 5.05, -15.338], [-2.483, 3.227, -15.376], [-3.287, 0.36, -15.38], [-4.555, 6.845, -15.4], [-9.143, 1.78, -15.358], [-5.991, -3.623, -15.313], [-11.021, 0.709, -15.314], [-5.16, -0.713, -15.289], [-5.352, 3.973, -15.385], [-7.23, 3.008, -13.348], [-8.258, 0.035, -13.33], [-9.931, -1.136, -13.398], [-9.065, -2.93, -13.319], [-1.482, 1.342, -13.328], [-5.878, -3.736, -13.29], [-4.925, -0.749, -13.283], [-4.589, 6.853, -13.335], [-3.242, 0.381, -13.273], [-2.439, 3.276, -13.25], [-5.336, 3.996, -13.266], [-4.088, -2.554, -13.254], [-9.156, 1.765, -13.22], [-11.01, 0.549, -13.156], [-3.493, 5.117, -13.209], [-2.181, -1.458, -13.057], [-4.17, 2.33, -13.003], [-7.031, -1.831, -12.443], [-6.261, 1.095, -12.279], [-7.971, -4.786, -12.003], [-11.074, -0.864, -11.034], [-2.361, -1.414, -10.741], [-3.925, 2.44, -10.646], [-4.323, 7.057, -9.243], [-3.948, 0.154, -9.124], [-6.091, 3.689, -9.095], [-2.245, 3.567, -9.004], [-8.36, 0.062, -8.407], [-6.226, -3.56, -8.29], [-6.202, 1.233, -8.131], [-8.442, -2.424, -8.136], [-10.52, 1.209, -8.061], [-4.129, -2.33, -8.052], [-1.88, 1.217, -8.019], [-4.146, 4.844, -7.948], [-10.426, 1.204, -5.5], [-4.17, -2.408, -5.5], [-8.341, -2.408, -5.5], [-6.256, 1.204, -5.5], [-4.17, 4.816, -5.5], [-2.085, 1.204, -5.5], [-8.341, 0.0, -4.666], [-6.256, 3.612, -4.666], [-6.256, -3.612, -4.666], [-4.17, 0.0, -4.666], [-2.085, 3.612, -4.666], [0.0, 0.0, -4.666], [-8.341, 0.0, -2.112], [-6.256, 3.612, -2.112], [-6.256, -3.612, -2.112], [-4.17, 0.0, -2.112], [-2.085, 3.612, -2.112], [0.0, 0.0, -2.112], [-10.426, 1.204, -1.277], [-4.17, -2.408, -1.277], [-8.341, -2.408, -1.277], [-6.256, 1.204, -1.277], [-4.17, 4.816, -1.277], [-2.085, 1.204, -1.277], [-10.426, 1.204, 1.277], [-4.17, -2.408, 1.277], [-8.341, -2.408, 1.277], [-6.256, 1.204, 1.277], [-4.17, 4.816, 1.277], [-2.085, 1.204, 1.277], [-8.341, 0.0, 2.112], [-6.256, 3.612, 2.112], [-6.256, -3.612, 2.112], [-4.17, 0.0, 2.112], [-2.085, 3.612, 2.112], [0.0, 0.0, 2.112], [-8.341, 0.0, 4.666], [-6.256, 3.612, 4.666], [-6.256, -3.612, 4.666], [-4.17, 0.0, 4.666], [-2.085, 3.612, 4.666], [0.0, 0.0, 4.666], [-10.426, 1.204, 5.5], [-4.17, -2.408, 5.5], [-8.341, -2.408, 5.5], [-6.256, 1.204, 5.5], [-4.17, 4.816, 5.5], [-2.085, 1.204, 5.5], [-8.34, -2.443, 8.032], [-10.426, 1.168, 8.032], [-6.203, 1.146, 8.042], [-4.117, -2.466, 8.042], [-2.132, 1.296, 8.053], [-4.218, 4.908, 8.053], [-6.239, -3.641, 8.806], [-8.324, -0.029, 8.806], [-4.127, -0.064, 8.894], [-6.212, 3.548, 8.895], [-2.136, 3.709, 8.898], [-0.051, 0.098, 8.898], [-6.201, -3.841, 11.318], [-8.288, -0.23, 11.32], [-6.259, 3.464, 11.436], [-4.174, -0.146, 11.434], [-0.191, 0.315, 11.441], [-2.277, 3.926, 11.441], [-8.229, -2.594, 12.255], [-10.314, 1.019, 12.255], [-4.443, 5.139, 12.27], [-2.358, 1.527, 12.269], [-6.276, 0.977, 12.288], [-4.19, -2.633, 12.287], [-6.389, -4.522, 14.884], [-8.472, -0.911, 14.882], [-7.462, -2.744, 14.831], [-9.542, 0.876, 14.835], [-6.549, 0.186, 14.84], [-5.542, -1.631, 14.882], [-4.455, -3.414, 14.838], [-7.624, 1.984, 14.88], [-11.374, -0.26, 14.906], [-9.287, -3.871, 14.906], [-4.653, 1.206, 14.917], [-6.738, 4.816, 14.915], [-4.863, 5.847, 14.874], [-2.781, 2.242, 14.878], [-1.733, 0.425, 14.942], [-3.819, 4.036, 14.945], [-8.246, -5.674, 14.972], [-10.321, -2.054, 14.974], [-5.712, 3.001, 14.977], [-3.619, -0.601, 14.975], [-8.43, -0.925, 16.975], [-6.346, -4.533, 16.972], [-7.643, 1.944, 16.963], [-5.547, -1.674, 16.967], [-7.406, -2.743, 16.934], [-9.491, 0.869, 16.934], [-6.573, 0.146, 16.934], [-4.488, -3.468, 16.936], [-9.267, -3.853, 16.986], [-11.353, -0.233, 16.985], [-6.768, 4.817, 16.993], [-4.68, 1.201, 16.998], [-1.758, 0.46, 17.007], [-3.843, 4.076, 17.012], [-4.882, 5.885, 16.965], [-2.798, 2.273, 16.965], [-8.225, -5.654, 16.977], [-10.31, -2.042, 16.976], [-5.73, 3.008, 16.981], [-3.644, -0.605, 16.98], [-4.686, 1.21, 19.121], [-9.274, -3.843, 19.124], [-3.845, 4.095, 19.125], [-6.772, 4.82, 19.118], [-5.528, -1.672, 19.11], [-8.439, -0.949, 19.11], [-11.355, -0.235, 19.117], [-1.762, 0.485, 19.122], [-7.612, 1.936, 19.116], [-6.356, -4.56, 19.106], [-4.888, 5.899, 19.104], [-9.487, 0.852, 19.081], [-8.23, -5.647, 19.091], [-2.802, 2.288, 19.098], [-5.732, 3.015, 19.099], [-4.481, -3.481, 19.079], [-7.403, -2.752, 19.088], [-10.31, -2.039, 19.085], [-3.643, -0.597, 19.097], [-6.571, 0.139, 19.078], [-5.734, 3.016, 21.208], [-10.311, -2.034, 21.219], [-4.892, 5.906, 21.218], [-3.651, -0.597, 21.202], [-6.567, 0.124, 21.232], [-9.482, 0.855, 21.227], [-8.224, -5.648, 21.208], [-2.81, 2.294, 21.224], [-4.483, -3.48, 21.225], [-7.393, -2.76, 21.232], [-1.764, 0.493, 21.227], [-6.354, -4.57, 21.218], [-9.263, -3.837, 21.247], [-3.847, 4.1, 21.216], [-6.772, 4.816, 21.239], [-5.528, -1.679, 21.219], [-8.435, -0.946, 21.216], [-11.349, -0.228, 21.236], [-4.703, 1.211, 21.227], [-7.612, 1.932, 21.24], [-6.769, 4.829, 23.332], [-11.363, -0.238, 23.305], [-1.77, 0.487, 23.319], [-4.686, 1.214, 23.326], [-7.598, 1.939, 23.36], [-6.354, -4.566, 23.329], [-9.278, -3.845, 23.349], [-3.854, 4.103, 23.323], [-5.513, -1.671, 23.327], [-8.437, -0.954, 23.371], [-2.816, 2.292, 23.366], [-7.39, -2.767, 23.386], [-10.312, -2.037, 23.368], [-4.908, 5.905, 23.34], [-3.633, -0.594, 23.307], [-6.558, 0.116, 23.4], [-9.48, 0.863, 23.385], [-8.239, -5.66, 23.33], [-5.727, 3.03, 23.32], [-4.472, -3.464, 23.378]]}}], "notes_on_the_results": {"notes": ["in cells 1, 2 and 3 the two interfaces together are rich in the semiconductor's anions, as the search could choose among a face's endings and add atoms; a real contact with fewer to draw on could have another barrier", "at electron barriers under 0.18 eV the Fermi level is inside r²SCAN's own conduction band, whose electrons may hold the barrier up", "the search could add or remove atoms at the chemical potentials given, as if from a reservoir, and the interface energy includes what that gained; had the two crystals been their only source, with pure elements left over, the same cells would give 2.68 J/m², or less if those elements reacted in turn", "the calculated gap is 0.2 to 0.4 eV narrower than the measured one"]}, "run_times": ["structure search with the learned potential PET-MAD, 4 runs (141 to 248 atoms): 898 to 1,293 s each on 16 vCPUs (AMD EPYC).", "r²SCAN relaxation in our DFT code, 2 runs (247 to 248 atoms): 293 to 428 s each on 60 vCPUs (Intel Xeon).", "r²SCAN single point in our DFT code (248 atoms): 1,890 s on 60 vCPUs (Intel Xeon).", "r²SCAN single point in our DFT code, 2 runs (227 to 247 atoms): 383 to 513 s each on 60 vCPUs (Intel Xeon).", "r²SCAN relaxation in our DFT code (227 atoms): 587 s on 16 vCPUs (AMD EPYC)."]}